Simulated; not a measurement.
{"formula": "Sr3Mg4In2", "space_group": "C2/m", "property": "Bader charges", "method": {"name": "r²SCAN, with Bader's analysis of the density", "program": "our DFT code", "known_error": "In our tests on over 100 crystals, our DFT code's and VASP's mean charges of an element differed by 0.01 e in the median, and by about 0.3 e at most, in perchlorates, where our DFT code's match a calculation with all the electrons."}, "notes": ["Sites are numbered by element in the order of the structure's list, and are given only where an element's atoms differ by 0.05 e or more.", "A Bader charge is not an oxidation state: in a salt it's usually smaller, and in an alloy it also counts how the atoms share the space.", "Our own script averages the atoms' charges, and gives any maximum of the density on a bond between two like atoms of a non-metal or metalloid to those atoms.", "Electrons between the atoms, as in an electride, count as an atom's unless the density has a maximum there."], "structure": {"cell": {"a": 12.056, "b": 5.212, "c": 9.93, "beta": 115.34}, "sites": [["Sr", "2a", 0, 0, 0], ["Sr", "4i", 0.3345, 0, 0.3362], ["Mg", "4i", 0.0656, 0, 0.3927], ["Mg", "4i", 0.2951, 0, 0.9545], ["In", "4i", 0.3934, 0, 0.7264]], "relaxed_in": "r²SCAN", "starting_structure": "a calculated one from the Alexandria database"}, "values": {"mean_charges_e": {"Sr": 1.26, "Mg": 0.34, "In": -2.42}, "charges_of_unlike_sites_e": {"Mg1": 0.66, "Mg2": 0.03}, "mean_basin_volumes_Å3": {"Sr": 22.8, "Mg": 24.0, "In": 56.8}, "electrons_outside_the_atoms_per_formula_unit": 0.3}, "ground_state": {"method": "r²SCAN", "program": "our DFT code", "energy_above_hull_meV_per_atom": 62, "magnetic_order": "none"}, "notes_on_the_results": {"notes": ["The density has maxima away from the nuclei, whose 0.30 electrons per formula unit belong to no atom."]}, "run_times": {"this_property": ["Our DFT code, r²SCAN single point with Bader charges (9 atoms, 375 k-points): 13 s on 16 vCPUs (AMD EPYC)."]}}